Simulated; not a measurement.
{"step": "Al(CH2CHCH2)I2* → Al(CH2CHCH2)I* + I*", "face": "NiAl(110)", "about": "Part of a network of reactions for the thermal atomic layer deposition of NiAl on itself. The slab was cut from the crystal at rev-vdW-DF2's lattice (a = 2.881 Å), and is 6.2 Å thick, with its lowest 50% of atoms held and Al and Ni outermost. In rev-vdW-DF2 it had the lowest surface energy of 8 endings of 5 low-index faces that aren't polar, each in its smallest cell, at chemical potentials midway between those of the film's equilibria with its two neighbouring solids. In rev-vdW-DF2's tests of this slab with Cl, CO and an adatom, a finer k-mesh than the energies' moved an energy of adsorption by up to 0.02 eV (1.2%), a wider cell (where the site was the same) by 0.01 eV (1.1%), and more held layers by 0.04 eV (2.9%), where the percentages are of those energies' mean size.", "method": "Plane-wave PAW DFT in our DFT code. rev-vdW-DF2 made the structures and vibrations, from starts that learned potentials proposed, and r²SCAN+rVV10, optB88-vdW and RPBE are single points on those structures. optB88-vdW is close kin to rev-vdW-DF2, so their agreement shows little, and RPBE has no dispersion, so it binds large fragments too weakly. A star marks what is adsorbed. Each fragment is alone in its cell on a clean face, where a film that grows is crowded and rough. Energies are electronic, with no zero-point energy unless they say so. The slab is Al32Ni32, with its lowest 32 atoms held, in a cell of 0.94 nm² by 25 Å, with a dipole correction. Its k-mesh is 2×2 shifted for structures and 3×3 for energies, which are extrapolated from a Gaussian smearing of 0.2 eV. Each energy had a search for lower electronic states. rev-vdW-DF2's also tested for a magnet, and the other methods have spin only where it found one. Wavenumbers are with the slab held still, so by the reduced mass the stretch of a bond to one of its atoms is too low, by up to about half where that atom is much the lighter. Reactants and products are each at their lowest found, and apart, from runs that aren't among those timed here. Free molecules and solids were relaxed in rev-vdW-DF2 too, in cells and meshes of their own, and each method has one cutoff for them and the slab. Atoms count as bonded within 1.22 times the sum of their covalent radii plus 0.1 Å, and hollows of different stacking aren't told apart.", "search": "The learned potential PET-MAD began 18 scans and 40 guesses with the bonds half made, and refined the lowest, which it also tried at 24 other places. Another learned potential climbed from 32 copies of the lowest tops. A second search began from a low pose of Al(CH2CHCH2)I2* that DFT had relaxed, and DFT also tried pulling that apart. DFT tried 7 of the lowest paths, and a lower one may exist. Moves between sites and conformers are taken to be faster than the step. One calculator jumped between all these structures, which is the likely cause of any warning on its trajectory's energy.", "known_errors": ["Against 15 barriers of small molecules on Ru, Rh, Ir and NiAl, derived from measurements (three are those of functionals that match molecular beams, one of them RPBE), the mean absolute error was 0.41 eV (46% of the mean size) in rev-vdW-DF2, 0.50 (55%) in r²SCAN+rVV10, 0.35 (39%) in optB88-vdW and 0.16 (18%) in RPBE. On average rev-vdW-DF2 put the 7 from the gas 0.56 eV (77%) too low, the 5 splittings on the surface 0.29 eV (31%) too low and the 3 recombinations 0.28 eV (22%) too high. In rev-vdW-DF2, 29 differences between them of over 0.2 eV (0.87 on average) were 58% off, and 86% had the right sign. So rev-vdW-DF2 missed our pass mark (0.2 eV and 25%, with differences under 50% off and 85% right in sign). RPBE met it. Trends between faces are barely tested. No measured case had a halogen, a precursor or a large ligand, or was on Mo or a silicide.", "In all 26 whole reactions that were checked against tabulated enthalpies (of metal halides, carbonyls and RuO₄), all four methods put the way from the gaseous precursor to the film too far uphill, by a mean 1.6 to 1.9 eV a molecule (47% to 57% of the mean size). Their spread doesn't show this error, and how it's shared among the steps is unknown.", "A random 162 steps were searched again on PET-MAD alone, about three times as hard and from another seed. In rev-vdW-DF2 its top was over 0.1 eV lower (about 14% of a typical barrier) in 24, and that much higher in 11. Only 10 of the lower ones were converged saddles that lead to the products, and those were at most 0.5 eV lower.", "As a test of the program alone, VASP made r²SCAN+rVV10 single points on the same structures for 1099 steps of smaller fragments without spin. Its barriers differed from our DFT code's by a mean 0.004 eV (0.6% of their mean size), and by at most 0.03."], "outcome": "The top is a saddle that was converged on DFT's forces, with a negative curvature along its mode. DFT relaxations from its two sides gave the structures before and after it. Those could stop at 0.05 eV/Å, so either may be a shelf and no true minimum. The Al–I distance is already 3.35 Å in the minimum before this saddle, as such a bond is stretched in the reactant too.", "top_above_the_reactants_eV": {"rev-vdW-DF2": 0.15, "r²SCAN+rVV10": 0.21, "optB88-vdW": 0.12, "RPBE": 0.13, "range": "0.09 eV, 59% of their mean size (0.09 eV without RPBE)"}, "top_above_the_free_molecule_eV": {"rev-vdW-DF2": -2.16, "r²SCAN+rVV10": -2.38, "optB88-vdW": -2.15, "RPBE": -0.67, "range": "1.71 eV, 93% of their mean size (0.23 eV without RPBE)", "signs": "agree"}, "reaction_energy_eV": {"rev-vdW-DF2": -0.08, "r²SCAN+rVV10": -0.11, "optB88-vdW": -0.05, "RPBE": -0.14, "range": "0.09 eV, of values near zero (0.06 eV without RPBE)", "signs": "agree"}, "rates": {"about": "By transition-state theory, at kT/h over the highest in free energy of the top and the two sides, with no tunnelling, diffusion or count of equivalent paths. Where two fragments meet, a constant is per site, and is to be multiplied by both coverages. The adsorbate's atoms vibrate harmonically on a rigid slab, with imaginary modes and those under 50 cm⁻¹ raised to that, which understates the entropy of what is loosely bound.", "°C": [200, 300, 400], "forward": {"rev-vdW-DF2_zero_point_change_to_the_top_eV": 0.0, "rev-vdW-DF2_prefactor_over_the_top_at_300_°C_per_s": "1.1e+12", "log10_rate_constant_per_s": {"rev-vdW-DF2": [10.4, 10.7, 10.9], "r²SCAN+rVV10": [9.8, 10.2, 10.5], "optB88-vdW": [10.8, 11.0, 11.2], "RPBE": [10.7, 10.9, 11.1], "range": [1.0, 0.8, 0.7], "range_without_RPBE": [1.0, 0.8, 0.7]}}, "backward": {"rev-vdW-DF2_zero_point_change_to_the_top_eV": 0.0, "rev-vdW-DF2_prefactor_over_the_top_at_300_°C_per_s": "2.6e+12", "log10_rate_constant_per_s": {"rev-vdW-DF2": [10.0, 10.4, 10.7], "r²SCAN+rVV10": [9.0, 9.6, 10.0], "optB88-vdW": [10.6, 10.9, 11.2], "RPBE": [9.6, 10.1, 10.5], "range": [1.6, 1.3, 1.2], "range_without_RPBE": [1.6, 1.3, 1.2]}}, "from_the_gas": {"about": "Of an ideal gas that is trapped at every collision, and then either leaves or takes this step, on 15 sites a nm².", "collisions_per_site_and_s_at_10_Pa": [4500.0, 4100.0, 3800.0], "log10_chance_per_collision": {"rev-vdW-DF2": [0.0, 0.0, 0.0], "r²SCAN+rVV10": [0.0, 0.0, 0.0], "optB88-vdW": [0.0, 0.0, 0.0], "RPBE": [-0.2, -0.9, -1.6], "range": [0.2, 0.9, 1.6], "range_without_RPBE": [0.0, 0.0, 0.0]}}}, "in_rev-vdW-DF2": {"apart": {"Al(CH2CHCH2)I2*": "Al to 2 Al and 2 Ni; I to 1 Al; I to 2 Al and 2 Ni", "Al(CH2CHCH2)I*": "Al to 2 Al and 2 Ni; C to 1 Al; I to 1 Al", "I*": "I to 2 Al and 2 Ni"}, "along_the_path": {"before": {"eV_against_the_top_on_the_structures_mesh": -0.14, "parting_Al1–I11_Å": 3.35, "bonded": "Al to 2 Al and 2 Ni; I to 1 Al; I to 2 Al and 2 Ni"}, "top": {"eV_against_the_top_on_the_structures_mesh": 0.0, "parting_Al1–I11_Å": 4.05, "bonded": "Al to 2 Al and 2 Ni; I to 1 Al; I to 1 Al and 1 Ni"}, "after": {"eV_against_the_top_on_the_structures_mesh": -0.27, "parting_Al1–I11_Å": 5.66, "bonded": "Al to 2 Al and 2 Ni; C to 1 Al; I to 1 Al; I to 2 Al and 2 Ni"}}, "at_the_top": {"bonds_to_the_slab_Å": {"Al1–Ni(s)": [2.36, 2.54], "Al1–Al(s)": [2.86, 2.87], "I10–Al(s)": [3.1], "I11–Ni(s)": [2.66], "I11–Al(s)": [2.81]}, "own_bonds_Å": {"C2–C5": 1.37, "Al1–C7": 2.04, "C5–C7": 1.46, "Al1–I10": 2.66}, "bader_charge_e": -0.15, "bader_charges_e": {"Al1": 1.69, "C2": -0.23, "C5": -0.03, "C7": -0.59, "I10": -0.68, "I11": -0.48}, "work_function_eV": {"clean": 4.89, "with_it": 4.54}, "d_band_centre_of_the_bonded_atoms_when_clean_eV": -1.53, "largest_move_of_a_slab_atom_Å": 0.23, "wavenumbers_cm-1": "21i 30 33 49 64 67 73 99 112 144 164 202 280 301 399 530 678 716 828 927 964 976 1013 1182 1270 1368 1416 1540 2953 3012 3026 3029 3117", "structure_Å": "Al1 0.00 0.00 1.87; C2 0.81 -3.59 2.71; H3 0.31 -4.56 2.71; H4 1.89 -3.61 2.55; C5 0.19 -2.48 3.20; H6 -0.88 -2.56 3.44; C7 0.80 -1.16 3.34; H8 0.47 -0.64 4.26; H9 1.89 -1.17 3.27; I10 -1.89 1.41 3.10; I11 1.65 3.67 2.34; Al(s) -1.59 1.49 0.02; Al(s) 1.89 -0.95 -0.07; Ni(s) 0.90 1.29 -0.12; Ni(s) -0.68 -0.92 -0.20; Al(s) 0.11 3.80 0.00; Ni(s) 2.69 3.81 -0.10"}}, "notes": ["No barrier was sought between the gas and its adsorbed state."], "doubts": ["Some of these results are doubtful; see the notes after them."], "notes_on_the_results": {"doubts": ["Al(CH2CHCH2)I2* is 0.22 eV higher in rev-vdW-DF2 in the lowest pose found with no bond past the usual limit."]}, "run_times": ["a search for a fragment's poses with the learned potential PET-MAD (75 atoms): 945 s on 16 vCPUs (AMD EPYC).", "a search for a step's saddles with the learned potential PET-MAD, 2 runs (75 atoms): 999 to 1,005 s each on 16 vCPUs (AMD EPYC, Intel Xeon).", "rev-vdW-DF2 search for a saddle and its ends in our DFT code, with the learned potential PET-MAD choosing the steps, 6 runs (75 atoms): 179 to 965 s each on 16 vCPUs (AMD EPYC, Intel Xeon).", "rev-vdW-DF2 relaxation of a slab in our DFT code (64 atoms): 23 s on 16 vCPUs (AMD EPYC).", "rev-vdW-DF2 single point on a slab in our DFT code, with a search for lower electronic states, 3 runs (64 to 75 atoms): 12 to 266 s each on 16 vCPUs (AMD EPYC, Intel Xeon).", "r²SCAN+rVV10 single point on a slab in our DFT code, with a search for lower electronic states, 2 runs (64 to 75 atoms): 68 to 154 s each on 16 vCPUs (AMD EPYC, Intel Xeon).", "optB88-vdW single point on a slab in our DFT code, with a search for lower electronic states, 2 runs (64 to 75 atoms): 25 to 35 s each on 16 vCPUs (AMD EPYC).", "RPBE single point on a slab in our DFT code, with a search for lower electronic states, 2 runs (64 to 75 atoms): 17 to 21 s each on 16 vCPUs (AMD EPYC).", "searches for saddles and their ends with a learned potential, and not DFT (75 atoms): 40 s on one shared H100.", "rev-vdW-DF2 force constants of an adsorbate by finite differences in our DFT code, 2 runs (75 atoms): 274 to 364 s each on 16 vCPUs (AMD EPYC)."]}